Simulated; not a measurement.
{"formula": "Cs3VO2(SO4)2", "space_group": "P2/c", "property": "spin–orbit splittings at the band edges", "method": {"name": "r²SCAN with spin–orbit coupling", "program": "dft", "known_error": "In our tests on 11 semiconductors with no atom heavier than tellurium, r²SCAN's split-off energies were typically 5% under the measured ones (in Carrier and Wei, arXiv:cond-mat/0403409), while its gaps are usually too narrow, and its spin splittings have had only one test against measurement (Sakano et al., arXiv:1205.3005)."}, "notes": ["The bands, and so the gap, were made self-consistent with spin–orbit coupling, with no atom moved.", "The crystal has an inversion, which with time reversal keeps every level twofold, so no band's spins are split.", "Coordinates of k are in the reciprocal axes of the conventional cell.", "The remaining notes are on the crystal's structure and ground state.", "In a chromate or an alkali metal's vanadate, the gap in r²SCAN can be too wide, as four were by 15 to 23% in our tests."], "structure": {"cell": {"a": 12.153, "b": 8.791, "c": 12.681, "beta": 110.1}, "sites": [["Cs", "2e", 0, 0.1164, 0.25], ["Cs", "2f", 0.5, 0.3144, 0.25], ["Cs", "4g", 0.0127, 0.2858, 0.9523], ["Cs", "4g", 0.3817, 0.151, 0.8554], ["V", "4g", 0.3229, 0.3231, 0.4746], ["S", "4g", 0.1835, 0.4859, 0.2983], ["S", "4g", 0.238, 0.0252, 0.5611], ["O", "4g", 0.1338, 0.4133, 0.1893], ["O", "4g", 0.1524, 0.397, 0.3876], ["O", "4g", 0.1582, 0.001, 0.1239], ["O", "4g", 0.1511, 0.355, 0.7973], ["O", "4g", 0.191, 0.039, 0.9475], ["O", "4g", 0.2401, 0.2009, 0.5492], ["O", "4g", 0.3157, 0.4675, 0.3459], ["O", "4g", 0.3576, 0.0252, 0.1222], ["O", "4g", 0.3961, 0.1921, 0.4374], ["O", "4g", 0.4109, 0.4154, 0.5797]], "relaxed_in": "r²SCAN", "starting_structure": "a calculated one from the Materials Cloud three-dimensional crystals database, as copied in the data set Massive Atomic Diversity"}, "values": {"r²SCAN_gap_without_the_coupling_eV": 3.46, "r²SCAN_gap_with_the_coupling_eV": 3.46, "valence_top_at": "zone-boundary point k = (0, 0.5, 0)", "conduction_bottom_at": "zone-boundary point k = (0, 0.5, 0)", "valence_spin_splitting_meV": 0, "valence_spin_splitting_coefficient_α_eV_Å": 0, "conduction_spin_splitting_meV": 0, "conduction_spin_splitting_coefficient_α_eV_Å": 0}, "ground_state": {"method": "r²SCAN", "program": "dft", "energy_above_hull_meV_per_atom": 6, "magnetic_order": "none"}, "notes_on_the_results": {"notes": ["Without the coupling, neither edge is a threefold level that lies clear of the other bands, so no split-off energy is given."]}, "run_times": {"this_property": ["r²SCAN+SOC single point with band energies (64 atoms, 12 k-points, with a search for the band edges over many further k-points): 63 s on 16 vCPUs (AMD EPYC)."]}}